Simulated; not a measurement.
{"formula": "RbCl", "space_group": "Fm-3m", "property": "an insulator's quasiparticle gap, as photoemission measures it", "method": {"name": "G₀W₀, starting from the crystal as relaxed in r²SCAN+rVV10", "program": "dft", "settings": {"start": "PBE"}, "as_run": ["G₀W₀ from PBE, by the DFT code, on the structure that r²SCAN+rVV10 relaxed in the DFT code, with the screening's full dependence on frequency and without spin–orbit coupling or phonons."], "by_quantity": ["band gap, least direct gap: G₀W₀ from PBE"], "in_general": "One step of many-body perturbation theory corrects a starting functional's band edges for screened exchange and correlation. Excitons, phonons and spin–orbit coupling, which usually lower absorption edges, are left out. Started from r²SCAN it averaged 0.1 eV above 24 simple solids' measured gaps, and started from HSE06 0.3, scattering by 0.2. From r²SCAN, shallow filled d levels left gaps too narrow, by 1.4 eV in CuCl and 0.5 in ZnO, probably partly because our basis is incomplete. The DFT code calculates the quasiparticle levels. Our own scripts extrapolate them in plane waves and k-points, interpolate the corrections onto the crystal's denser bands, and for heavy atoms may estimate spin–orbit coupling from its effect in r²SCAN.", "caveats": ["One step of GW depends on its start. From PBE it usually leaves gaps too narrow, most with shallow filled d levels, or where it more than doubles PBE's gap."]}, "notes": ["G₀W₀ from PBE, by the DFT code, on the structure that r²SCAN+rVV10 relaxed in the DFT code, with the screening's full dependence on frequency and without spin–orbit coupling or phonons."], "structure": {"cell": {"a": 6.547}, "sites": [["Rb", "4a", 0, 0, 0], ["Cl", "4b", 0.5, 0.5, 0.5]], "relaxed_in": "r²SCAN+rVV10", "starting_structure": "a measured one from the Crystallography Open Database"}, "values": {"band_gap_by_G₀W₀_from_PBE_in_eV": 8.0, "least_direct_gap_by_G₀W₀_from_PBE_in_eV": 8.0, "excess_of_the_least_direct_gap_over_the_band_gap_by_G₀W₀_from_PBE_in_eV": 0}, "notes_on_the_results": {"notes": ["Band gap by G₀W₀: 8.00 eV, direct, at Γ. Other k-points, in another valley or along a flat band, lie so near an edge in energy that whether the gap is direct is too close to tell. Taken at face value, the valence band is 0.05 eV lower at a point near k = (0.22, 0.22, 0) than at Γ. Here k is in the reciprocal axes of the conventional cell.", "In PBE, G₀W₀'s two edge states lie 5.05 eV apart. With bare exact exchange in place of PBE's exchange and correlation they would lie 13.1 eV apart, so screening takes back 5.1 eV. The quasiparticles' weights Z are 0.80 at the top and 0.87 at the bottom.", "Convergence: 64 k-points, with the screening and the empty bands cut off at 100 eV, give an unconverged 7.63 eV. Extrapolating the mesh, from 27 and 64 points, changes that by −0.01 eV. Extrapolating the basis, by runs with harder PAW files and cutoffs of up to 400 eV on a coarser mesh, and by a remainder that is fitted to higher cutoffs in small cells, changes it by +0.38 eV. The numerical error is about ±0.06 eV, mostly from the basis.", "Spin–orbit coupling narrows r²SCAN's gap by 0.04 eV."], "on_the_method": {"caveats": ["The numerical error is about ±0.06 eV, mostly from the basis."], "uncertainty_of_the_calculation": {"band gap": "0.06 eV"}}}, "run_times": {"this_calculation": ["G₀W₀@PBE quasiparticle energies with their ground state, 6 runs (2 atoms): from 2 s (3×3×3 k-mesh, 167 bands, 100 eV screening cutoff) to 89 s (2×2×2 k-mesh, 1,283 bands, 400 eV screening cutoff) on 4 vCPUs (AMD EPYC), summing to 1.9 min.", "r²SCAN+rVV10 single point with band energies (2 atoms, 5×5×5 k-mesh, bands at 7 k-points): 2 s on 4 vCPUs (AMD EPYC).", "r²SCAN single point, 2 runs (2 atoms): 1 s (5×5×5 k-mesh) and 2 s (8×8×8 k-mesh) on 4 vCPUs (Intel Xeon).", "r²SCAN single point with band energies, 2 runs (2 atoms, 5×5×5 k-mesh): 1 s (bands at 47 k-points) and 1 s (bands at 2 k-points) on 4 vCPUs (Intel Xeon).", "r²SCAN+SOC single point with band energies (2 atoms, 5×5×5 k-mesh, with a search for the band edges over many further k-points): 13 s on 4 vCPUs (Intel Xeon).", "Together these used 8.9 vCPU-minutes."]}}